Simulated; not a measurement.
{"formula": "AgCu3Mn4O12", "space_group": "Im-3", "property": "relaxed structure and formation energy", "method": {"name": "r²SCAN+U (U = 1.7 eV on Mn)", "program": "dft", "known_error": "On oxides and halides with a U in our tests, it missed measured formation enthalpies by 0.03 eV per atom and volumes by 1% on average. Its competing phases and elements may have used any of our builds. Put on one zero, their energies agreed within 0.13 meV per atom in nine of ten, but about one magnetic run in fifty ended in another state."}, "notes": ["A learned potential took the relaxation's first steps, and DFT finished it. No distortion of lower symmetry was looked for, except any that an order of spins or orbitals brings, so the crystal may be unstable against one.", "The hull is built from a list of measured and predicted phases of these elements, in the same method. Most of those were relaxed by a learned potential and then loosely by DFT, which in a few left the potential's cell as it was.", "The energies of the metals with a U, and of O₂, F₂ and Cl₂, each have a shift that is fitted to measured formation enthalpies.", "The states at the Fermi level are averaged over about 0.1 eV.", "The formation energy is relative to fcc Ag, fcc Cu, Mn's fitted energy and O₂'s fitted energy.", "Our list of phases has no other structure of this formula, so none was compared.", "r²SCAN binds monovalent Cu in oxides too weakly against divalent Cu and the metal, by about 0.1 eV for each Cu atom in our test against measurement. So it makes Cu₂O unstable against CuO and Cu, though the real one is stable.", "r²SCAN+U can choose the wrong magnetic order, or give one to a crystal that really has none."], "caution": "Some of these results are doubtful; see the notes after them.", "structure": {"cell": {"a": 7.206}, "sites": [["Ag", "2a", 0, 0, 0], ["Cu", "6b", 0, 0.5, 0.5], ["Mn", "8c", 0.25, 0.25, 0.25], ["O", "24g", 0, 0.1823, 0.3116]], "relaxed_in": "r²SCAN+U (U = 1.7 eV on Mn)", "before_relaxation": {"source": "a calculated one from the Alexandria database", "space_group": "Im-3", "cell": {"a": 7.39}, "sites": [["Ag", "2a", 0, 0, 0], ["Cu", "6b", 0, 0.5, 0.5], ["Mn", "8c", 0.25, 0.25, 0.25], ["O", "24g", 0, 0.1752, 0.3162]]}}, "values": {"formation_energy_eV_per_atom": -1.334, "energy_above_hull_meV_per_atom": 53, "band_gap_eV": 0.0, "states_at_fermi_level_per_eV_per_atom": 0.3, "unenhanced_sommerfeld_coefficient_mJ_per_K2_per_mol_of_atoms": 0.71, "density_g_per_cm3": 6.3, "volume_Å3_per_atom": 9.36, "magnetic_order": "ferrimagnetic", "kind_of_order_is_decided_in_this_method": false, "net_moment_μB_per_formula_unit": 1.7, "dimensions_of_bonding": 3, "is_polar": false, "nearest_neighbours_Å": {"Cu–O": 1.89, "Mn–O": 1.92, "Ag–O": 2.6}, "neighbours": {"Ag": "12 O at 2.60 Å [AgO₁₂ icosahedron]", "Cu": "8 O (4 at 1.89 and 4 at 2.66 Å) [CuO₄ square]", "Mn": "6 O at 1.92 Å [MnO₆ octahedron]", "O": "2 Cu at 1.89 and 2.66 Å, 2 Mn at 1.92 Å and 1 Ag at 2.60 Å"}, "shortest_distances_of_other_pairs_Å": {"Ag–Mn": 3.12, "Cu–Mn": 3.12, "Ag–Cu": 3.6, "Cu–Cu": 3.6, "Mn–Mn": 3.6}, "lowest_mixture_of_other_formulas": [{"formula": "MnO2", "space_group": "P4_2/mnm", "share_of_atoms": 0.6, "formation_energy_eV_per_atom": -1.836, "structure_is_from": "the Materials Project"}, {"formula": "CuO", "space_group": "C2/c", "share_of_atoms": 0.2, "formation_energy_eV_per_atom": -0.845, "structure_is_from": "the Materials Project"}, {"formula": "AgCuO2", "space_group": "P6_3/mmc", "share_of_atoms": 0.2, "formation_energy_eV_per_atom": -0.585}], "energy_above_that_mixture_meV_per_atom": 53}, "notes_on_the_results": {"notes": ["Through its 12 O, Ag shares faces with 8 Mn, edges with 6 Cu, and corners with 12 Cu. Through its 8 O, Cu shares edges with 2 Ag, 4 Cu and 8 Mn, and corners with 4 Ag. Through its 6 O, Mn shares faces with 2 Ag, edges with 6 Cu, and corners with 6 Mn (Mn–O–Mn 140°).", "The AgCuO₂ in the mixture lies 28 meV per atom below a measured form, which is in space group C2/m (COD 1509290).", "The magnetic order is undecided, since the lowest states are too close to rank with confidence.", "In its magnetic order, a distortion strains the crystal by up to 1.0% and shifts atoms by up to 0.03 Å, which is averaged out in the structure that is given. Before that averaging, 1/3 of Cu has 8 O (4 at 1.90 and 4 at 2.65 Å), 1/3 has 8 O (4 at 1.86 and 4 at 2.69 Å) and 1/3 has 8 O (4 at 1.91, 2 at 2.63 and 2 at 2.65 Å); Mn has 6 O (2 at 1.91, 2 at 1.92 and 2 at 1.94 Å).", "Occupations of the d shells' natural orbitals, out of 1 for each spin, with U = 1.7 eV on Mn: Mn, majority 0.99 × 2, 0.98, 0.53, 0.48 and minority 0.31, 0.29, 0.15, 0.13, 0.12.", "The electrons with a U may settle in several states, and this is the lowest that a search found in this cell.", "The crystal comes out as a metal with its U, which suits insulators: a U favours moments, and an order of charges or orbitals that would open a gap can be missed."]}, "run_times": {"relaxation_and_ground_state": ["The learned potential PET-OMat, first guess at the structure, which DFT may not use (20 atoms): 7 s on 4 vCPUs (AMD EPYC).", "r²SCAN+U single point, 13 runs (20 atoms, spin-polarised): from 10 s (3×3×3 k-mesh, light settings) to 30 s (4×4×4 k-mesh) on 4 vCPUs, summing to 4.2 min.", "r²SCAN+U single point, 13 runs (spin-polarised): from 12 s (20 atoms, 6×6×6 k-mesh, light settings) to 2.0 min (40 atoms, 108 k-points, light settings) on 16 vCPUs, summing to 9.6 min.", "r²SCAN+U search for the lowest filling of the orbitals, 2 runs (20 atoms, spin-polarised, light settings): 22 s (16 k-points) and 23 s (3×3×3 k-mesh) on 4 vCPUs.", "r²SCAN+U relaxation, 4 runs (spin-polarised): from 11 s (20 atoms, 6×6×6 k-mesh, 5 steps) to 4.0 min (40 atoms, 5×5×5 k-mesh, 14 steps) on 16 vCPUs (AMD EPYC), summing to 6.0 min.", "r²SCAN+U single point, 3 runs (20 atoms, 3×3×3 k-mesh, spin-polarised, light settings): 24 to 28 s each on 4 vCPUs (Intel Xeon), summing to 78 s.", "r²SCAN+U single point with band energies, 3 runs (20 atoms, 8×8×8 k-mesh, spin-polarised): from 39 s (bands at 36 k-points) to 67 s (bands at 364 k-points) on 16 vCPUs (AMD EPYC), summing to 2.4 min.", "Together these used 5.2 vCPU-hours."]}}